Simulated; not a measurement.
{"formula": "Rb4YAc3O8", "space_group": "R-3m", "property": "refractive index and optical absorption", "method": {"name": "r²SCAN by independent particles, moved to HSE06's gap, without excitons, local fields, phonons or spin–orbit coupling", "program": "dft", "known_error": "In our tests on 54 crystals with direct gaps over 1.2 eV, it missed the refractive index measured below the gap by 3% on average, while Abbe numbers were about a quarter too high, and absorption near the edge was often only half the measured."}, "notes": ["The remaining notes are on the crystal's structure and ground state.", "The gap in r²SCAN is typically 20 to 30% too narrow, by our tests.", "With spin–orbit coupling a gap in r²SCAN is usually too narrow, so it needn't be nearer the real one than the gap without."], "caution": "Some of these results are doubtful; see the notes after them.", "values": {"refractive_index_at_long_wavelengths": 1.84, "electronic_permittivity": 3.39, "refractive_index_at_589_nm": 1.88, "refractive_index_at_589_nm_by_polarisation": {"across c": 1.9, "along c": 1.83}, "birefringence_at_long_wavelengths": 0.065, "birefringence_at_589_nm": 0.072, "abbe_number": 35, "onset_of_direct_absorption_at_1_per_μm_eV": 4.5, "onset_above_band_gap_eV": 0.31, "onset_of_direct_absorption_at_10_per_μm_eV": 5.2, "direct_absorption_at_589_nm_per_μm": 0, "efficiency_of_an_ideal_solar_cell_0.5_μm_thick_by_direct_absorption_percent": 0.0}, "structure": {"cell": {"a": 7.554, "c": 19.709}, "sites": [["Rb", "3a", 0, 0, 0], ["Rb", "9e", 0.5, 0, 0], ["Y", "3b", 0, 0, 0.5], ["Ac", "9d", 0.5, 0, 0.5], ["O", "6c", 0, 0, 0.2298], ["O", "18h", 0.1569, 0.8431, 0.5606]], "relaxed_in": "r²SCAN", "starting_structure": "a calculated one from the Alexandria database"}, "ground_state": {"method": "r²SCAN", "program": "dft", "energy_above_hull_meV_per_atom": 28, "magnetic_order": "none"}, "notes_on_the_results": {"notes": ["Every transition is moved up by 0.82 eV, which makes the least direct gap 4.19 eV, as in HSE06. That is also its band gap. The calculated cell is nearly 4 copies of a smaller one, whose bands it folds together, so the least direct gap here may be an indirect gap of that smaller cell.", "The transition across r²SCAN's least direct gap, at Γ in this cell's folded zone, is weak: its Kane energy 2|p|²/m is 0.13 eV, as a mean over polarisations (0.19 across c and 0.00 along c). That is summed over the 2 transitions within about 0.03 eV of the lowest. The first transition at that point whose mean Kane energy is 1 eV or more lies 0.57 eV higher.", "Direct absorption that is under 1 per μm, but can still matter in a thick piece, begins at the least direct gap of 4.19 eV.", "Some polarisation reaches 1 per μm at 4.45 eV, and at 4.76 eV all of them do, a spread of 0.30 eV. By axis, it is first reached at 4.45 eV across c and 4.76 eV along c.", "Up to 11 eV, the mean ε₂, smoothed by 0.1 eV, has peaks of 4.1 at 8.6 eV and 4.1 at 9.7 eV.", "Spin–orbit coupling, which is left out, narrows the band gap by 0.30 eV, and may move the onsets by as much.", "The onsets share the error of HSE06's gap. In our tests on crystals other than halides to which it gave 4 to 6 eV, HSE06 missed 14 measured band gaps by 0.4 eV on average, nearly always too narrow, and 28 edges of absorption by as much, either way."]}, "run_times": {"this_property": ["HSE06 single point with band energies (16 atoms, 16 k-points, bands at 2 k-points): 22 s on 16 vCPUs (Intel Xeon).", "r²SCAN single point with independent-particle optics, 2 runs (16 atoms, 4×4×4 k-mesh): 31 s (1 k-point for the optics, 71 empty bands) and 34 min (104 empty bands, k·p interpolation between the k-points) on 4 vCPUs (Intel Xeon).", "Together these used 2.4 vCPU-hours."]}}